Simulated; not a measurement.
{"property": "migration barrier of a dopant or an impurity", "host": "Co", "host_structure": "hcp", "guest": "He", "defect": "interstitial He", "definition": "The highest point of the lowest path that was found on which the guest can travel without end in at least one direction, counted from the defect's lowest form (a form is a relaxed local minimum). As for diffusion in equilibrium, the path needn't pass through that form, though a guest that starts there has to get out of it first. The guest may take a host atom's site while that atom stays beside it (within 3.3 Å for the lowest form, unless the path has a lower one, and about 4.7 Å on the way). It leaves out the energy to form the defect, and any trapping at others.", "method": "Plane-wave PAW DFT in our DFT code, on the host's r²SCAN lattice, with the supercell fixed and all atoms free. Forms were relaxed from many starts and joined by climbing-image elastic bands, in r²SCAN at 420 eV, in 96 sites with 2×2×2 k-points. In all it took 13 relaxations and 19 bands in r²SCAN. r²SCAN's barrier is from single points on the deciding structures, at 520 eV with 5×5×4 k-points. The moments were free, from one start in which none was reversed. There is no zero-point, thermal, spin–orbit or added dispersion term.", "known_errors": "r²SCAN missed 13 measured barriers of H, C, N and O in elemental metals by 0.18 eV on average (at worst 0.60 too high). No compound was checked. The search can miss a lower form or path. A second one, with other random starts and twice the effort, moved 3 of 97 barriers by over 0.1 eV. VASP, on the same structures, came within 0.02 eV of 18 r²SCAN barriers of closed-shell defects in hosts with a gap, on average, and 0.11 at worst.", "doubts": ["In r²SCAN this host's supercell distorts by itself, as its close-packed layers shift by about 0.02 Å into pairs, which gains about 0.3 eV. That is probably the functional's error. The resting form and the saddle needn't keep the same amount of it, so the barrier and any activation energy may be off by a part of that gain."], "migration_barrier_eV": {"r2SCAN": 0.2}, "r2SCAN_barrier_is_for_travel": "in all three dimensions, to within about 0.05 eV", "directions": {"about": "These are r²SCAN's as relaxed, and those by extent count from form A. Directions and planes are in the conventional cell, and stand for their equivalents, which together may span more dimensions than one path does. All but the lowest had a lighter search, and so are upper bounds.", "r2SCAN_barriers_by_extent_of_travel_eV": {"along [0 0 1]": 0.14, "in all three dimensions": 0.19}}, "path": {"about": "Structures and energies here are r²SCAN's as relaxed, before the final single points, and energies count from form A. A letter stands for all of a form's copies by symmetry, and a hop may be taken either way. Up to five of the lowest forms are listed, with those on the path. Other atoms than those named may lie well off their sites.", "forms": {"A": {"r2SCAN_energy_eV": 0.0, "is": "He between the sites. Nearest to the guest are 3 Co at 1.69 to 1.71 Å."}, "B": {"r2SCAN_energy_eV": 0.02, "is": "He between the sites. Nearest to the guest are 4 Co at 1.68 to 1.81 Å."}}, "hops": [{"hop": 1, "between": ["A", "B"], "largest_moves": "He by 1.4 Å", "r2SCAN_energies_along_it_eV": [0.0, 0.11, 0.19, 0.09, 0.05], "is_the_highest": true}], "a_sequence_of_hops_that_repeats": [1, 1], "at_the_highest_saddle": "Nearest to the guest are 3 Co at 1.69 to 1.71 Å."}, "r2SCAN_as_relaxed_by_sites_in_the_supercell_eV": {"96": 0.14}, "structures": {"about": "The cells are the host's r²SCAN ones. The atoms are those within 4.5 Å of the guest, in Å from it, as r²SCAN relaxed them. The saddle needn't lie beside the lowest form.", "space_group": "P6_3/mmc (194)", "conventional_cell_ang": [[2.472, 0.0, 0.0], [-1.236, 2.141, 0.0], [0.0, 0.0, 4.018]], "supercell_ang": [[9.887, 0.0, 0.0], [-4.944, 8.563, 0.0], [0.0, 0.0, 12.053]], "lowest_form": ["He 0.00 0.00 0.00", "Co 1.40 -0.81 -0.49", "Co -1.42 -0.80 -0.50", "Co -0.01 1.63 -0.50", "Co 0.00 -1.48 1.66", "Co 1.28 0.74 1.66", "Co -1.28 0.74 1.67", "Co 0.00 -1.43 -2.41", "Co 1.24 0.72 -2.41", "Co -1.24 0.72 -2.42", "Co -0.01 -2.85 -0.43", "Co 2.47 1.43 -0.43", "Co -2.49 1.44 -0.43", "Co 2.47 -1.43 1.63", "Co -2.48 -1.43 1.62", "Co 0.00 2.86 1.62", "Co 2.49 -1.44 -2.45", "Co -2.49 -1.44 -2.45", "Co 0.00 2.88 -2.45", "Co 2.48 -2.88 -0.44", "Co 3.73 -0.71 -0.44", "Co -2.50 -2.87 -0.44", "Co 1.24 3.60 -0.44", "Co -3.75 -0.71 -0.44", "Co -1.26 3.60 -0.44", "Co 1.22 -0.71 3.59", "Co -1.25 -0.71 3.59", "Co -0.01 1.44 3.59", "Co 1.24 -3.57 1.61", "Co 3.72 0.71 1.61", "Co -1.24 -3.57 1.61", "Co 2.47 2.87 1.61", "Co -3.72 0.71 1.61", "Co -2.48 2.87 1.61", "Co -3.70 0.71 -2.40", "Co -2.47 2.85 -2.40", "Co -1.23 -3.57 -2.40", "Co 2.47 2.85 -2.40", "Co 1.24 -3.57 -2.41", "Co 3.71 0.71 -2.41"], "highest_saddle": ["He 0.00 0.00 0.00", "Co 1.43 -0.04 -0.90", "Co -1.43 -0.03 -0.90", "Co 0.01 -0.84 1.49", "Co 0.00 2.15 -0.81", "Co -1.26 1.41 1.31", "Co 1.28 1.40 1.31", "Co 0.00 -2.24 -0.80", "Co 0.01 -0.76 -2.75", "Co -2.47 -0.76 1.27", "Co 2.49 -0.76 1.27", "Co -1.22 1.39 -2.78", "Co 1.25 1.39 -2.77", "Co 2.48 2.12 -0.77", "Co -2.48 2.12 -0.77", "Co -1.23 -2.91 1.26", "Co -2.48 -2.20 -0.78", "Co 2.48 -2.20 -0.78", "Co 1.25 -2.91 1.26", "Co -1.26 -0.03 3.28", "Co 1.26 -0.03 3.28", "Co 0.01 3.51 1.26", "Co -2.49 -0.78 -2.80", "Co 3.74 -0.04 -0.78", "Co -3.74 -0.04 -0.78", "Co 2.51 -0.78 -2.79", "Co 0.00 2.10 3.25", "Co 0.00 -2.23 3.30", "Co -3.71 1.38 1.26", "Co 3.73 1.38 1.26", "Co -1.23 -2.90 -2.75", "Co 1.25 -2.90 -2.75", "Co 0.01 3.53 -2.76", "Co -2.47 3.53 1.27", "Co 1.24 4.24 -0.79", "Co -1.24 4.24 -0.79", "Co 2.48 3.53 1.27"]}, "warnings_in_any_run_including_those_set_aside": {"cutoff_below_recommended": "The cutoff of 520 eV is below the recommended 700 eV.", "neb_end_point": "The last end point has a residual force of 0.0631 eV/Å, so the barrier from this end point is underestimated.", "neb_electronic_states": "The barrier may be based on energies from two different electronic states."}, "run_times": ["a stretch of the search, which is many r²SCAN relaxations and elastic bands, in our DFT code, 3 runs (97 atoms): 1,882 to 6,348 s each on 32 vCPUs (AMD EPYC).", "r²SCAN single point, at the higher cutoff and on the finer mesh, in our DFT code, 5 runs (97 atoms): 493 to 868 s each on 16 vCPUs (AMD EPYC).", "r²SCAN single point, at the higher cutoff and on the finer mesh, in our DFT code, 5 runs (97 atoms): 521 to 671 s each on 32 vCPUs (AMD EPYC)."]}